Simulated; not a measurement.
{"formula": "Si2ON2", "space_group": "Cmc2_1", "property": "phonon spectrum", "method": {"name": "harmonic phonons by finite displacements in r²SCAN", "program": "The DFT code for the forces and phonopy 4.13 for the interpolation, with our own scripts for the force constants and sums", "known_error": "In our tests of r²SCAN on insulators without moments, the highest optical frequency at Γ, without any longitudinal shift, was typically 1.3% from the measured one (91 crystals) and the entropy at 298 K 1.2% (62), with nine in ten within about 6 and 4%, but one soft polar mode was 30% too low."}, "notes": ["The force constants are from frozen waves at 8 distinct wavevectors, on a superlattice that is at least 11 Å across.", "The LO–TO splitting is from Born charges and ε∞ found by perturbation theory with r²SCAN.", "The optical frequencies at Γ are without the shift of the longitudinal modes.", "The sums over the modes are given whether or not the crystal survives to each temperature, and leave out anharmonicity and thermal expansion.", "An instability between the calculated wavevectors could be missed, as could a weak one to a uniform strain.", "The Debye temperature is that of a Debye spectrum with the same mean frequency, and can lie far from the usual one, which rests on the sound waves.", "The dispersion's lines are in the reciprocal axes of the conventional cell, and run from Γ up to the wave that doubles the primitive cell. A point with * is interpolated, which is least sure for the lowest branches, and can make a real mode imaginary. At ζ = 0 the longitudinal modes have their shift for that direction.", "Wavevectors q are in the reciprocal axes of the conventional cell.", "The remaining notes are on the crystal's structure and ground state.", "The gap in r²SCAN is typically 20 to 30% too narrow, by our tests."], "values": {"has_imaginary_modes": false, "highest_frequency_cm-1": 1228, "optical_frequencies_at_gamma_cm-1": [185, 218, 253, 278, 325, 373, 409, 434, 436, 455, 494, 517, 624, 652, 680, 732, 733, 892, 901, 918, 926, 948, 987, 988, 989, 1080, 1081], "highest_longitudinal_frequency_at_gamma_cm-1": 1228, "frequencies_at_zone_boundary_cm-1": {"q = (1, 0, 0)": [87, 117, 224, 253, 289, 290, 290, 325, 367, 409, 413, 444, 465, 475, 479, 611, 618, 687, 715, 737, 890, 921, 936, 943, 944, 967, 1024, 1063, 1066, 1209], "q = (1/2, 1/2, 0)": [113, 184, 200, 240, 266, 299, 306, 321, 378, 385, 416, 434, 457, 474, 519, 570, 677, 678, 691, 728, 901, 906, 938, 950, 981, 983, 997, 1038, 1124, 1159], "q = (1/2, 1/2, 1/2)": [145, 145, 237, 237, 309, 309, 343, 343, 368, 368, 405, 405, 434, 434, 550, 550, 648, 648, 744, 744, 923, 923, 927, 927, 987, 987, 1053, 1053, 1108, 1108], "q = (0, 0, 1/2)": [167, 167, 177, 177, 205, 205, 319, 319, 329, 329, 446, 446, 492, 492, 521, 521, 716, 716, 726, 726, 909, 909, 931, 931, 977, 977, 1072, 1072, 1079, 1079], "q = (1, 0, 1/2)": [218, 218, 228, 228, 280, 280, 336, 336, 353, 353, 402, 402, 439, 439, 532, 532, 680, 680, 749, 749, 913, 913, 925, 925, 982, 982, 1032, 1032, 1136, 1136]}, "dispersion_cm-1": {"(ζ, 0, 0)": {"ζ = 0": [0, 0, 0, 185, 218, 253, 278, 325, 373, 409, 435, 436, 455, 494, 562, 624, 652, 680, 732, 733, 892, 918, 926, 928, 948, 987, 988, 1032, 1081, 1228], "ζ = 1/2*": [74, 74, 175, 189, 251, 254, 297, 334, 354, 396, 435, 438, 468, 474, 533, 622, 633, 682, 724, 738, 895, 923, 928, 936, 947, 976, 1008, 1050, 1075, 1215], "ζ = 1": [87, 117, 224, 253, 289, 290, 290, 325, 367, 409, 413, 444, 465, 475, 479, 611, 618, 687, 715, 737, 890, 921, 936, 943, 944, 967, 1024, 1063, 1066, 1209]}, "(0, ζ, 0)": {"ζ = 0": [0, 0, 0, 185, 219, 253, 278, 330, 373, 409, 434, 455, 471, 494, 517, 624, 652, 684, 732, 733, 892, 901, 918, 948, 987, 987, 989, 1080, 1081, 1147], "ζ = 1/2*": [162, 186, 206, 219, 264, 284, 303, 323, 358, 387, 436, 447, 473, 493, 501, 543, 674, 675, 694, 736, 899, 908, 921, 974, 977, 982, 985, 1063, 1106, 1157], "ζ = 1": [87, 117, 224, 253, 289, 290, 290, 325, 367, 409, 413, 444, 465, 475, 479, 611, 618, 687, 715, 737, 890, 921, 936, 943, 944, 967, 1024, 1063, 1066, 1209]}, "(0, 0, ζ)": {"ζ = 0": [0, 0, 0, 185, 218, 257, 278, 325, 394, 409, 434, 436, 455, 507, 517, 624, 652, 680, 732, 733, 901, 918, 926, 934, 987, 988, 989, 1080, 1081, 1138], "ζ = 1/4*": [83, 110, 157, 202, 214, 238, 277, 320, 377, 387, 395, 443, 449, 505, 517, 623, 677, 689, 727, 729, 905, 915, 928, 933, 981, 984, 1019, 1074, 1078, 1126], "ζ = 1/2": [167, 167, 177, 177, 205, 205, 319, 319, 329, 329, 446, 446, 492, 492, 521, 521, 716, 716, 726, 726, 909, 909, 931, 931, 977, 977, 1072, 1072, 1079, 1079]}}, "density_of_states": {"bin_width_cm-1": 100, "percent_of_modes": [1, 8, 13, 13, 13, 6, 8, 7, 1, 20, 8, 4, 0]}, "mean_frequency_cm-1": 609, "mean_frequency_by_element_cm-1": {"Si": 563, "O": 521, "N": 700}, "debye_temperature_of_the_mean_frequency_K": 1169, "widest_gap_cm-1": 125, "branch_groups": [{"branches": 20, "range_cm-1": [0, 765], "kinetic_energy_percent": {"Si": 50, "N": 28, "O": 22}}, {"branches": 10, "range_cm-1": [890, 1228], "kinetic_energy_percent": {"N": 64, "Si": 20, "O": 16}}], "zero_point_energy_meV_per_atom": 113.3, "vibrational_free_energy_meV_per_atom": {"50 K": 113, "100 K": 113, "200 K": 109, "298 K": 101, "600 K": 50, "1000 K": -67}, "vibrational_entropy_J_per_K_mol_atoms": {"50 K": 0.2, "100 K": 1.5, "200 K": 5.6, "298 K": 10.1, "600 K": 22.2, "1000 K": 33.3}, "isochoric_heat_capacity_J_per_K_mol_atoms": {"50 K": 0.7, "100 K": 3.4, "200 K": 9.1, "298 K": 13.5, "600 K": 20.4, "1000 K": 23.1}, "isochoric_specific_heat_at_298_K_J_per_g_K": 0.673, "mean_on_site_force_constant_N_per_m": {"Si": 642, "O": 382, "N": 484}, "rms_displacement_along_one_axis_at_298_K_Å": {"Si": 0.054, "O": 0.081, "N": 0.065}, "rms_displacement_along_one_axis_at_0_K_Å": {"Si": 0.038, "O": 0.057, "N": 0.049}, "rms_displacement_by_axis_at_298_K_Å": {"Si": {"a": 0.057, "b": 0.053, "c": 0.052}, "O": {"a": 0.057, "b": 0.089, "c": 0.092}, "N": {"a": 0.078, "b": 0.059, "c": 0.056}}}, "measured": ["Measured: standard entropy 44.26 J/(mol K) (sinoite, 298.15 K).", "Measured: standard entropy 44.26 J/(mol K), or 8.852 J/(K·mol of atoms) (sinoite, 298.15 K).", "Measured: standard entropy 45.35 J/(mol K) (sinoite, 298.15 K)."], "structure": {"cell": {"a": 8.885, "b": 5.502, "c": 4.856}, "sites": [["Si", "8b", 0.1768, 0.1506, 0], ["O", "4a", 0, 0.2108, 0.0513], ["N", "8b", 0.2183, 0.1241, 0.6552]], "relaxed_in": "r²SCAN", "starting_structure": "a measured one from the Crystallography Open Database"}, "ground_state": {"method": "r²SCAN", "program": "dft", "energy_above_hull_meV_per_atom": 0, "magnetic_order": "none"}, "notes_on_the_results": {"notes": ["The zone's boundary is listed only where a wave doubles the cell. The softest mode there has 53% of its kinetic energy on Si and 44% on N, and moves the atoms mostly along b. N moves furthest."]}, "run_times": {"this_property": ["r²SCAN single point, 71 runs: from 6 s (10 atoms, 128 k-points) to 63 s (20 atoms, 64 k-points) on 4 vCPUs, summing to 31 min.", "r²SCAN single point, 32 runs (40 atoms, 32 k-points): 11 to 38 s each on 16 vCPUs, summing to 8.8 min.", "r²SCAN DFPT permittivity and Born charges with their ground state (10 atoms, 72 k-points, 288-point k-mesh for the field's response in a reduced basis): 73 s on 4 vCPUs (AMD EPYC).", "phonopy, phonon spectrum and thermal properties from given force constants (10 atoms): 2 s on 4 vCPUs (Intel Xeon).", "phonopy, phonon density of states from given force constants (10 atoms): 2 s on 4 vCPUs (Intel Xeon).", "phonopy, phonon dispersion from given force constants (10 atoms): 1 s on 4 vCPUs (Intel Xeon).", "Together these used 4.5 vCPU-hours."]}}